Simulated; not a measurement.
{"formula": "Cs2FeSnBr6", "space_group": "Immm", "property": "magnetic ground state among collinear orders", "method": {"name": "r²SCAN+U+rVV10 (U = 2.5 eV on Fe)", "program": "dft", "known_error": "On oxides and halides with a U in our tests, it told rightly whether a magnet has a net moment or is an antiferromagnet in 158 of 184, missed measured ordered moments by 0.3 μB on average, and gave an order to 10 of 11 that really have none. Its competing phases and elements may have used any of our builds. Put on one zero, their energies agreed within 0.13 meV per atom in nine of ten, but about one magnetic run in fifty ended in another state."}, "notes": ["The moments are spins alone, and a site's is that within a sphere whose radius is about 0.4 of its atom's shortest bond.", "The values with spin–orbit coupling rest on a further run, with no atom moved and the spins started along c. All the others leave it out.", "In our tests on five chlorides and bromides, the gap in r²SCAN with a U was up to 1.5 eV too narrow.", "With a U, an order of the d orbitals can distort a crystal far more than it really does."], "caution": "Some of these results are doubtful; see the notes after them.", "structure": {"cell": {"a": 7.787, "b": 7.828, "c": 11.092}, "sites": [["Cs", "4i", 0, 0, 0.2495], ["Fe", "2b", 0, 0.5, 0.5], ["Sn", "2d", 0.5, 0, 0.5], ["Br", "4j", 0.5, 0, 0.2387], ["Br", "8n", 0.2632, 0.2374, 0]], "relaxed_in": "r²SCAN+U+rVV10 (U = 2.5 eV on Fe)", "starting_structure": "a calculated one from the Open Quantum Materials Database"}, "values": {"magnetic_order": "antiferromagnetic", "kind_of_order_is_decided_in_this_method": true, "net_moment_μB_per_formula_unit": 0.0, "site_moments_μB": {"Fe": [3.6, -3.6]}, "with_spin_orbit": {"sizes_of_spin_moments_μB": {"Fe": 3.6}}, "without_it_on_the_same_k_points": {"sizes_of_spin_moments_μB": {"Fe": 3.6}}, "list_of_orders": [{"order": "the ground state's order (spins opposed in none of the Fe–Fe pairs at 7.79 Å and half at 7.83 Å)", "energy_meV_per_magnetic_atom": -22}, {"order": "spins opposed in all of the Fe–Fe pairs at 7.79 Å and half at 7.83 Å", "energy_meV_per_magnetic_atom": -3.7}, {"order": "spins opposed in none of the Fe–Fe pairs at 7.79 Å and all at 7.83 Å", "energy_meV_per_magnetic_atom": -2.2}, {"order": "parallel spins", "energy_meV_per_magnetic_atom": 0}]}, "ground_state": {"method": "r²SCAN+U+rVV10", "program": "dft", "energy_above_hull_meV_per_atom": 22}, "notes_on_the_results": {"notes": ["By their coarse meshes of k-points, the list's energies can be several meV off.", "The crystal's structure is within 0.1 Å of space group Fm-3m.", "The crystal's relaxation began in space group Fm-3m with 10 atoms in the primitive cell, and didn't keep that symmetry.", "Spins are parallel out to 7.79 Å, and opposed in 3/5 of the Fe–Fe pairs at 7.83 Å and in all at 11.04 Å. The spins form alternating (011) layers, 6.4 Å apart. In the usual cubic axes of the undistorted crystal, they are (111) layers. With its spins parallel, the net moment is 4.00 μB per formula unit, which counts the spin outside the spheres too.", "This is the lowest state found from five collinear starts. The list's distances and energies, per Fe, are from rougher runs with fewer k-points, on the structure relaxed from parallel spins. With the two compared states relaxed and with the full k-points, this state lies 13.1 meV per Fe below parallel spins. The list leaves out the state without moments, which lies at +2284.", "The electrons with a U may settle in several states, and this is the lowest that a search found in this cell. The orbitals with a U have less symmetry than the starting structure, and the atoms were free to follow. A run that starts from free atoms' orbitals, with high parallel spins, ends instead in a metal. That lies 115 meV per atom above the lowest state that a search of the orbitals finds, with both on a starting guess that a learned potential had relaxed and DFT hadn't."]}}